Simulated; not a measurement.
{"formula": "BiTiRuO6", "space_group": "P312", "property": "shifts of the vibrations at Γ with pressure", "method": {"name": "harmonic modes at Γ, from force constants by displacements in r²SCAN, in cells with 2% less and more volume, with the shape and atoms relaxed, in the same magnetic order", "program": "The DFT code, with our own scripts for the modes and their slopes", "known_error": "We haven't tested a magnet's slopes against measurement, but in 14 insulators without moments, half of 62 measured slopes, all under 10 cm⁻¹ per GPa, were met within 0.4."}, "notes": ["A Grüneisen parameter is −d ln ν/d ln V, and a slope is that times the frequency over the bulk modulus, both at zero pressure and 0 K.", "In our tests, two codes' Grüneisen parameters differed by up to 0.15 for lines above 170 cm⁻¹, and mostly by up to 0.4 for those from 90 to 150, and none under 90 was compared. For a line near 90 cm⁻¹ that pressure softens fast, they were −5.9 and −4.4.", "Polar modes are taken at their transverse frequencies.", "The magnetic order lowers the symmetry, and so splits some lines. Their means are given.", "The vibrations are calculated without spin–orbit coupling, which can shift them with such heavy atoms.", "The remaining notes are on the crystal's structure and ground state.", "With spin–orbit coupling a gap in r²SCAN is usually too narrow, so it needn't be nearer the real one than the gap without.", "The magnetic orders were compared without spin–orbit coupling, which is strong on Ru, and can change which is lowest.", "r²SCAN can choose the wrong magnetic order, or give one to a crystal that really has none."], "caution": "The crystal's structure or ground state is in some doubt; see the notes after the results.", "values": {"highest_mode_slope_cm-1_per_GPa": 3.0, "highest_mode_gruneisen_parameter": 0.66, "least_gruneisen_parameter_of_modes_from_50_cm-1": -0.39, "modes": [{"frequency_cm-1": 69, "symmetry": "A2", "allowed_in": "infrared", "gruneisen_parameter": 6.9, "slope_cm-1_per_GPa": 3.3, "kinetic_energy_and_motion": "Ru 47%, Ti 26%, Bi 18%"}, {"frequency_cm-1": 106, "symmetry": "A2", "allowed_in": "infrared", "gruneisen_parameter": 8.5, "slope_cm-1_per_GPa": 6.3, "kinetic_energy_and_motion": "Ti 42%, Bi 35%, O 23%"}, {"frequency_cm-1": 107, "symmetry": "E", "allowed_in": "Raman and infrared", "gruneisen_parameter": 5.1, "slope_cm-1_per_GPa": 3.8, "kinetic_energy_and_motion": "Bi 53%, O 24%, Ru 17%"}, {"frequency_cm-1": 184, "symmetry": "A2", "allowed_in": "infrared", "gruneisen_parameter": -0.39, "slope_cm-1_per_GPa": -0.5, "kinetic_energy_and_motion": "O 97%"}, {"frequency_cm-1": 222, "symmetry": "E", "allowed_in": "Raman and infrared", "gruneisen_parameter": -0.04, "slope_cm-1_per_GPa": -0.1, "kinetic_energy_and_motion": "O 88%"}, {"frequency_cm-1": 274, "symmetry": "E", "allowed_in": "Raman and infrared", "gruneisen_parameter": 0.88, "slope_cm-1_per_GPa": 1.7, "kinetic_energy_and_motion": "O 59%, Ti 36%"}, {"frequency_cm-1": 328, "symmetry": "E", "allowed_in": "Raman and infrared", "gruneisen_parameter": 0.84, "slope_cm-1_per_GPa": 1.9, "kinetic_energy_and_motion": "O 47%, Ti 35%, Ru 18%"}, {"frequency_cm-1": 338, "symmetry": "A1", "allowed_in": "Raman", "gruneisen_parameter": 0.27, "slope_cm-1_per_GPa": 0.6, "kinetic_energy_and_motion": "O 100%"}, {"frequency_cm-1": 390, "symmetry": "E", "allowed_in": "Raman and infrared", "gruneisen_parameter": 1.41, "slope_cm-1_per_GPa": 3.9, "kinetic_energy_and_motion": "O 71%, Ru 29%"}, {"frequency_cm-1": 421, "symmetry": "A2", "allowed_in": "infrared", "gruneisen_parameter": 1.3, "slope_cm-1_per_GPa": 3.8, "kinetic_energy_and_motion": "O 88%; stretches Ti–O"}, {"frequency_cm-1": 431, "symmetry": "E", "allowed_in": "Raman and infrared", "gruneisen_parameter": 1.21, "slope_cm-1_per_GPa": 3.6, "kinetic_energy_and_motion": "O 100%; stretches Ti–O"}, {"frequency_cm-1": 500, "symmetry": "E", "allowed_in": "Raman and infrared", "gruneisen_parameter": 0.95, "slope_cm-1_per_GPa": 3.3, "kinetic_energy_and_motion": "O 100%; stretches Ru–O"}, {"frequency_cm-1": 508, "symmetry": "A2", "allowed_in": "infrared", "gruneisen_parameter": 0.88, "slope_cm-1_per_GPa": 3.1, "kinetic_energy_and_motion": "O 63%, Ru 22%; stretches Ru–O"}, {"frequency_cm-1": 600, "symmetry": "E", "allowed_in": "Raman and infrared", "gruneisen_parameter": 1.27, "slope_cm-1_per_GPa": 5.3, "kinetic_energy_and_motion": "O 90%; stretches Ru–O"}, {"frequency_cm-1": 651, "symmetry": "A1", "allowed_in": "Raman", "gruneisen_parameter": 0.79, "slope_cm-1_per_GPa": 3.6, "kinetic_energy_and_motion": "O 100%; stretches Ti–O"}, {"frequency_cm-1": 665, "symmetry": "A1", "allowed_in": "Raman", "gruneisen_parameter": 0.66, "slope_cm-1_per_GPa": 3.0, "kinetic_energy_and_motion": "O 100%; stretches Ru–O"}], "bulk_modulus_GPa": 143, "percent_change_of_axes_for_1_percent_of_volume": {"a": 0.21, "c": 0.59}}, "structure": {"cell": {"a": 5.147, "c": 4.957}, "sites": [["Bi", "1a", 0, 0, 0], ["Ti", "1d", "1/3", "2/3", 0.5], ["Ru", "1f", "2/3", "1/3", 0.5], ["O", "6l", 0.3692, 0.0012, 0.2837]], "relaxed_in": "r²SCAN", "starting_structure": "a calculated one, made by putting other elements into a structure from the Materials Project or the Crystallography Open Database and relaxing it with the learned potential PET-OMat"}, "ground_state": {"method": "r²SCAN", "program": "dft", "energy_above_hull_meV_per_atom": 0, "magnetic_order": "antiferromagnetic"}, "notes_on_the_results": {"notes": ["A separate calculation of its harmonic spectrum, by frozen waves, found no imaginary mode at its own wavevectors.", "The remaining notes are on the crystal's structure and ground state.", "Without a U, the gap in r²SCAN of a compound with moments on an open d shell can be several times too narrow."]}, "run_times": {"this_property": ["r²SCAN relaxation in a fixed cell, 7 runs (18 atoms, 180 k-points, spin-polarised): from 47 s (4 steps) to 69 s (6 steps) on 16 vCPUs (AMD EPYC), summing to 6.8 min.", "r²SCAN finite-difference Γ-point phonons with their ground state, 3 runs (18 atoms, 180 k-points, spin-polarised): 12 to 22 min each on 16 vCPUs (Intel Xeon), summing to 55 min.", "Together these used 16 vCPU-hours."]}}